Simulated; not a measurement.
{"formula": "W3MoTe2Se4S2", "space_group": "P3m1", "property": "Bader charges", "method": {"name": "r²SCAN+rVV10, with Bader's analysis of the density", "program": "our DFT code", "known_error": "In our tests on over 100 crystals, our DFT code's and VASP's mean charges of an element differed by 0.01 e in the median, and by about 0.3 e at most, in perchlorates, where our DFT code's match a calculation with all the electrons."}, "notes": ["Sites are numbered by element in the order of the structure's list, and are given only where an element's atoms differ by 0.05 e or more.", "A Bader charge is not an oxidation state: in a salt it's usually smaller, and in an alloy it also counts how the atoms share the space.", "Our own script averages the atoms' charges, and gives any maximum of the density on a bond between two like atoms of a non-metal or metalloid to those atoms.", "The values leave out spin–orbit coupling."], "caution": "The crystal's structure or ground state is in some doubt; see the notes after the results.", "values": {"mean_charges_e": {"W": 1.11, "Mo": 1.07, "Te": -0.31, "Se": -0.56, "S": -0.76}, "charges_of_unlike_sites_e": {"W1": 1.5, "W2": 0.65, "W3": 1.18, "Se1": -0.53, "Se2": -0.55, "Se3": -0.6, "Se4": -0.58}, "mean_basin_volumes_Å3": {"W": 14.5, "Mo": 13.9, "Te": 27.2, "Se": 24.2, "S": 22.4}}, "structure": {"cell": {"a": 3.32, "c": 26.539}, "sites": [["W", "1a", 0, 0, 0], ["W", "1a", 0, 0, 0.4995], ["W", "1b", "1/3", "2/3", 0.7611], ["Mo", "1b", "1/3", "2/3", 0.2387], ["Te", "1b", "1/3", "2/3", 0.4282], ["Te", "1b", "1/3", "2/3", 0.5707], ["Se", "1a", 0, 0, 0.1764], ["Se", "1a", 0, 0, 0.3009], ["Se", "1a", 0, 0, 0.6986], ["Se", "1a", 0, 0, 0.8236], ["S", "1b", "1/3", "2/3", 0.0571], ["S", "1b", "1/3", "2/3", 0.9429]], "relaxed_in": "r²SCAN+rVV10", "starting_structure": "a calculated one from the Alexandria database"}, "ground_state": {"method": "r²SCAN+rVV10", "program": "our DFT code", "energy_above_hull_meV_per_atom": 66, "magnetic_order": "none"}, "notes_on_the_results": {"notes": ["The remaining notes are on the crystal's structure and ground state.", "The crystal's relaxation moved far from the starting structure.", "In r²SCAN+rVV10, a gap as narrow as this crystal's is often half the real one, or less.", "Spin–orbit coupling takes the ground state's density of states at the Fermi level from 0.00 to 0.03 per eV per atom."]}, "run_times": {"this_property": ["Our DFT code, r²SCAN+rVV10 single point with Bader charges (12 atoms, 441 k-points): 36 s on 16 vCPUs (AMD EPYC)."]}}